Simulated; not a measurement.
{"series": "β-Hydride elimination from X in BMe2X, in the gas", "what_changes": "the ligand X", "about": "These values are gathered from the members' own records, and the series may have further members that aren't given here. A pair of members is compared in the methods that have both. The methods disagree on it if two put it in opposite orders, each by more than any stated margin, and it's otherwise too close to tell if one is within that margin. Signs are counted likewise. A percentage is null where the mean size is within the margin. Agreement between methods doesn't show that they're right.", "quantities": [{"quantity": "the reaction's enthalpy at 298 K, in kJ/mol", "methods_and_checks": ["Single points, in Gaussian bases, on PBE0-D3(BJ) structures, with shared vibrational and spin–orbit terms. CCSD(T) is in a triple-zeta basis, with MP2's correction to quadruple zeta. A member may never have been made. The check that follows covers only the members that are marked as within it. On 16 measured enthalpies of reductive elimination (of H2, CH4, SiH4 or a halogen, mostly from groups 13 and 14), ωB97M-V is off by a mean of 11 kJ/mol (3.7%), and passes the marks that were set beforehand."], "members": [{"member": "BMe2Et (X = Et)", "ωB97M-V": 138.7, "PBE0-D3(BJ)": 152.5, "r²SCAN-D4": 144.7, "ωB97M(2)": 138.7, "CCSD(T)": 133.0}, {"member": "BMe2(nPr) (X = nPr, propyl)", "ωB97M-V": 127.0, "PBE0-D3(BJ)": 138.1, "r²SCAN-D4": 130.1, "ωB97M(2)": 127.4, "CCSD(T)": 123.0}, {"member": "BMe2(iPr) (X = iPr, isopropyl)", "ωB97M-V": 121.4, "PBE0-D3(BJ)": 131.6, "r²SCAN-D4": 123.9, "ωB97M(2)": 122.3, "CCSD(T)": 118.5}, {"member": "BMe2(nBu) (X = nBu, butyl)", "ωB97M-V": 129.3, "PBE0-D3(BJ)": 140.2, "r²SCAN-D4": 132.2, "ωB97M(2)": 129.8, "CCSD(T)": 125.3}, {"member": "BMe2(iBu) (X = iBu, isobutyl)", "ωB97M-V": 118.5, "PBE0-D3(BJ)": 126.8, "r²SCAN-D4": 118.6, "ωB97M(2)": 119.0, "CCSD(T)": 115.7}, {"member": "BMe2(tBu) (X = tBu, tert-butyl)", "ωB97M-V": 109.8, "PBE0-D3(BJ)": 116.2, "r²SCAN-D4": 108.9, "ωB97M(2)": 111.0, "CCSD(T)": 108.6}, {"member": "BMe2(vinyl) (X = vinyl, vinyl)", "ωB97M-V": 198.4, "PBE0-D3(BJ)": 219.8, "r²SCAN-D4": 210.6, "ωB97M(2)": 195.1, "CCSD(T)": 192.7}, {"member": "BMe2(NHMe) (X = NHMe, methylamido)", "ωB97M-V": 245.2, "PBE0-D3(BJ)": 258.7, "r²SCAN-D4": 251.0, "ωB97M(2)": 246.7, "CCSD(T)": 241.2}, {"member": "BMe2(NHEt) (X = NHEt, ethylamido)", "ωB97M-V": 225.0, "PBE0-D3(BJ)": 235.8, "r²SCAN-D4": 227.0, "ωB97M(2)": 227.1, "CCSD(T)": 224.0}, {"member": "BMe2(NHiPr) (X = NHiPr, isopropylamido)", "ωB97M-V": 215.1, "PBE0-D3(BJ)": 223.4, "r²SCAN-D4": 214.5, "ωB97M(2)": 217.8, "CCSD(T)": 215.6}, {"member": "BMe2(NMe2) (X = NMe2, dimethylamido)", "ωB97M-V": 228.0, "PBE0-D3(BJ)": 238.7, "r²SCAN-D4": 229.6, "ωB97M(2)": 230.2, "CCSD(T)": 226.4}, {"member": "BMe2(NEtMe) (X = NEtMe, ethylmethylamido)", "ωB97M-V": 207.9, "PBE0-D3(BJ)": 215.2, "r²SCAN-D4": 205.6, "ωB97M(2)": 210.2, "CCSD(T)": 208.6}, {"member": "BMe2(NEt2) (X = NEt2, diethylamido)", "ωB97M-V": 208.9, "PBE0-D3(BJ)": 215.3, "r²SCAN-D4": 205.8, "ωB97M(2)": 210.6, "CCSD(T)": 209.4}, {"member": "BMe2(NiPr2) (X = NiPr2, diisopropylamido)", "ωB97M-V": 189.1, "PBE0-D3(BJ)": 193.1, "r²SCAN-D4": 182.2, "ωB97M(2)": 190.3, "CCSD(T)": 190.3}, {"member": "BMe2(OMe) (X = OMe, methoxo)", "ωB97M-V": 231.8, "PBE0-D3(BJ)": 239.4, "r²SCAN-D4": 237.2, "ωB97M(2)": 230.8, "CCSD(T)": 229.9}, {"member": "BMe2(OEt) (X = OEt, ethoxo)", "ωB97M-V": 207.4, "PBE0-D3(BJ)": 212.0, "r²SCAN-D4": 208.5, "ωB97M(2)": 207.7, "CCSD(T)": 208.9}, {"member": "BMe2(OiPr) (X = OiPr, isopropoxo)", "ωB97M-V": 193.1, "PBE0-D3(BJ)": 195.7, "r²SCAN-D4": 191.5, "ωB97M(2)": 194.5, "CCSD(T)": 197.0}, {"member": "BMe2(O2CH) (X = O2CH, formato)", "ωB97M-V": 80.5, "PBE0-D3(BJ)": 81.7, "r²SCAN-D4": 75.3, "ωB97M(2)": 75.8, "CCSD(T)": 79.3}], "agreement": {"margin": 4.0, "all methods": {"on_each_member's_sign": {"agree": 18, "disagree": 0}, "on_each_pair's_order": {"agree": 138, "disagree": 4, "too_close_to_tell": 11}}, "PBE0-D3(BJ) against ωB97M-V": {"on_each_member's_sign": {"agree": 18, "disagree": 0}, "on_each_pair's_order": {"agree": 140, "disagree": 3, "too_close_to_tell": 10}, "mean_difference": 8.84, "mean_absolute_difference_as_percent_of_the_mean_size": 5.0, "mean_absolute_difference_in_changes_between_members_as_percent_of_their_mean_size": 9.0}, "r²SCAN-D4 against ωB97M-V": {"on_each_member's_sign": {"agree": 18, "disagree": 0}, "on_each_pair's_order": {"agree": 141, "disagree": 2, "too_close_to_tell": 10}, "mean_difference": 1.23, "mean_absolute_difference_as_percent_of_the_mean_size": 2.0, "mean_absolute_difference_in_changes_between_members_as_percent_of_their_mean_size": 8.8}, "ωB97M(2) against ωB97M-V": {"on_each_member's_sign": {"agree": 18, "disagree": 0}, "on_each_pair's_order": {"agree": 143, "disagree": 0, "too_close_to_tell": 10}, "mean_difference": 0.55, "mean_absolute_difference_as_percent_of_the_mean_size": 0.9, "mean_absolute_difference_in_changes_between_members_as_percent_of_their_mean_size": 3.4}, "CCSD(T) against ωB97M-V": {"on_each_member's_sign": {"agree": 18, "disagree": 0}, "on_each_pair's_order": {"agree": 143, "disagree": 1, "too_close_to_tell": 9}, "mean_difference": -1.54, "mean_absolute_difference_as_percent_of_the_mean_size": 1.4, "mean_absolute_difference_in_changes_between_members_as_percent_of_their_mean_size": 5.2}}}, {"quantity": "the saddle point's enthalpy over the separate reactants at 298 K, in kJ/mol", "methods_and_checks": ["Single points, in Gaussian bases, on PBE0-D3(BJ) structures, with shared vibrational and spin–orbit terms. CCSD(T) is in a triple-zeta basis, with MP2's correction to quadruple zeta. A member may never have been made. The check that follows covers only the members that are marked as within it. A check on 9 measured activation energies (of β-hydride elimination from alkyls of B, Al and Ga, and of the decay of SiH4, Si2H6 and GeH4) missed its marks, as only 5 gave a saddle in PBE0. With ωB97M-V added for such saddles, 9 of the same cases give one, and ωB97M-V is off by a mean of 10 kJ/mol (6.3%), and most on Si2H6, whose saddle lies under its products. Its changes between like molecules are 83% off, and too few are clear for a verdict."], "members": [{"member": "BMe2Et (X = Et)", "note": "It's within the check. PBE0-D3(BJ) gave no saddle here that could be followed down to both sides, so for this barrier the structures and vibrations of the saddle and the reactants are ωB97M-V's.", "ωB97M-V": 148.0, "PBE0-D3(BJ)": 143.4, "r²SCAN-D4": 140.1, "ωB97M(2)": 149.2, "CCSD(T)": 147.4}, {"member": "BMe2(nPr) (X = nPr, propyl)", "note": "It's within the check. PBE0-D3(BJ) gave no saddle here that could be followed down to both sides, so for this barrier the structures and vibrations of the saddle and the reactants are ωB97M-V's.", "ωB97M-V": 130.8, "PBE0-D3(BJ)": 124.9, "r²SCAN-D4": 121.4, "ωB97M(2)": 132.0, "CCSD(T)": 131.4}, {"member": "BMe2(iPr) (X = iPr, isopropyl)", "note": "It's within the check.", "ωB97M-V": 135.2, "PBE0-D3(BJ)": 129.0, "r²SCAN-D4": 126.0, "ωB97M(2)": 137.0, "CCSD(T)": 136.0}, {"member": "BMe2(nBu) (X = nBu, butyl)", "note": "It's within the check. ", "ωB97M-V": 132.6, "PBE0-D3(BJ)": 135.3, "r²SCAN-D4": 131.1, "ωB97M(2)": 133.6, "CCSD(T)": 130.2}, {"member": "BMe2(iBu) (X = iBu, isobutyl)", "note": "It's within the check. PBE0-D3(BJ) gave no saddle here that could be followed down to both sides, so for this barrier the structures and vibrations of the saddle and the reactants are ωB97M-V's.", "ωB97M-V": 119.0, "PBE0-D3(BJ)": 111.9, "r²SCAN-D4": 108.2, "ωB97M(2)": 119.9, "CCSD(T)": 120.5}, {"member": "BMe2(tBu) (X = tBu, tert-butyl)", "note": "It's within the check.", "ωB97M-V": 135.6, "PBE0-D3(BJ)": 125.7, "r²SCAN-D4": 123.8, "ωB97M(2)": 137.5, "CCSD(T)": 137.4}, {"member": "BMe2(vinyl) (X = vinyl, vinyl)", "ωB97M-V": 217.8, "PBE0-D3(BJ)": 221.7, "r²SCAN-D4": 217.6, "ωB97M(2)": 218.4, "CCSD(T)": 218.5}, {"member": "BMe2(NHMe) (X = NHMe, methylamido)", "ωB97M-V": 255.6, "PBE0-D3(BJ)": 256.0, "r²SCAN-D4": 248.0, "ωB97M(2)": 256.7, "CCSD(T)": 254.1}, {"member": "BMe2(NHEt) (X = NHEt, ethylamido)", "ωB97M-V": 229.2, "PBE0-D3(BJ)": 226.1, "r²SCAN-D4": 217.8, "ωB97M(2)": 231.4, "CCSD(T)": 231.1}, {"member": "BMe2(NHiPr) (X = NHiPr, isopropylamido)", "ωB97M-V": 216.8, "PBE0-D3(BJ)": 214.2, "r²SCAN-D4": 205.9, "ωB97M(2)": 219.8, "CCSD(T)": 220.2}, {"member": "BMe2(NMe2) (X = NMe2, dimethylamido)", "ωB97M-V": 246.6, "PBE0-D3(BJ)": 247.2, "r²SCAN-D4": 238.4, "ωB97M(2)": 248.7, "CCSD(T)": 246.7}, {"member": "BMe2(NEtMe) (X = NEtMe, ethylmethylamido)", "ωB97M-V": 228.9, "PBE0-D3(BJ)": 223.8, "r²SCAN-D4": 215.2, "ωB97M(2)": 231.7, "CCSD(T)": 231.9}, {"member": "BMe2(NEt2) (X = NEt2, diethylamido)", "ωB97M-V": 230.4, "PBE0-D3(BJ)": 229.6, "r²SCAN-D4": 220.3, "ωB97M(2)": 232.2, "CCSD(T)": 231.9}, {"member": "BMe2(NiPr2) (X = NiPr2, diisopropylamido)", "ωB97M-V": 203.6, "PBE0-D3(BJ)": 201.7, "r²SCAN-D4": 191.7, "ωB97M(2)": 205.9, "CCSD(T)": 207.5}, {"member": "BMe2(OMe) (X = OMe, methoxo)", "ωB97M-V": 248.0, "PBE0-D3(BJ)": 248.1, "r²SCAN-D4": 241.7, "ωB97M(2)": 248.7, "CCSD(T)": 249.0}, {"member": "BMe2(OEt) (X = OEt, ethoxo)", "ωB97M-V": 220.5, "PBE0-D3(BJ)": 219.1, "r²SCAN-D4": 212.3, "ωB97M(2)": 222.2, "CCSD(T)": 224.2}, {"member": "BMe2(OiPr) (X = OiPr, isopropoxo)", "ωB97M-V": 202.7, "PBE0-D3(BJ)": 200.5, "r²SCAN-D4": 193.6, "ωB97M(2)": 205.9, "CCSD(T)": 209.0}, {"member": "BMe2(O2CH) (X = O2CH, formato)", "ωB97M-V": 143.7, "PBE0-D3(BJ)": 133.4, "r²SCAN-D4": 125.5, "ωB97M(2)": 143.7, "CCSD(T)": 147.5}], "agreement": {"margin": 4.0, "all methods": {"on_each_member's_sign": {"agree": 18, "disagree": 0}, "on_each_pair's_order": {"agree": 132, "disagree": 4, "too_close_to_tell": 17}}, "PBE0-D3(BJ) against ωB97M-V": {"on_each_member's_sign": {"agree": 18, "disagree": 0}, "on_each_pair's_order": {"agree": 138, "disagree": 0, "too_close_to_tell": 15}, "mean_difference": -2.97, "mean_absolute_difference_as_percent_of_the_mean_size": 2.0, "mean_absolute_difference_in_changes_between_members_as_percent_of_their_mean_size": 8.4}, "r²SCAN-D4 against ωB97M-V": {"on_each_member's_sign": {"agree": 18, "disagree": 0}, "on_each_pair's_order": {"agree": 133, "disagree": 1, "too_close_to_tell": 19}, "mean_difference": -9.24, "mean_absolute_difference_as_percent_of_the_mean_size": 4.8, "mean_absolute_difference_in_changes_between_members_as_percent_of_their_mean_size": 8.0}, "ωB97M(2) against ωB97M-V": {"on_each_member's_sign": {"agree": 18, "disagree": 0}, "on_each_pair's_order": {"agree": 141, "disagree": 0, "too_close_to_tell": 12}, "mean_difference": 1.64, "mean_absolute_difference_as_percent_of_the_mean_size": 0.9, "mean_absolute_difference_in_changes_between_members_as_percent_of_their_mean_size": 1.8}, "CCSD(T) against ωB97M-V": {"on_each_member's_sign": {"agree": 18, "disagree": 0}, "on_each_pair's_order": {"agree": 140, "disagree": 0, "too_close_to_tell": 13}, "mean_difference": 1.64, "mean_absolute_difference_as_percent_of_the_mean_size": 1.1, "mean_absolute_difference_in_changes_between_members_as_percent_of_their_mean_size": 4.4}}}]}